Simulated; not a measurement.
{"formula": "C15H14O2", "space_group": "P-1", "property": "orbital make-up of the electronic states", "method": {"name": "r²SCAN+rVV10, with Löwdin's projections of the states", "program": "our DFT code", "known_error": "In our tests on 61 crystals, our DFT code and VASP agreed within 0.05 eV on a centre and 1 point on a share nine times in ten, but another choice of orbitals often changes a share by 10 to 60% of itself, and typically moves a centre by 0.1 eV, or by 0.3 for an early metal's d and 0.7 for a metal's p."}, "notes": ["Our DFT code projects the states on free atoms' orbitals, made orthogonal by Löwdin's method, and our own script averages over energy, so counts and shares are approximate.", "A shell's centre is the mean energy of the middle 80% of its filled states, over all its element's atoms, and its marks are the means around their 10% and 90% points. Its count includes its share of the bonds, so a formally empty shell has one too.", "What a shell has below the lowest energy that is counted, as in the 2s bands of N, O and F, is left out, so its count can be short.", "Energies are from the valence-band top, and states are counted down to −12 eV. A shell may have gaps between its marks, so its centre is a mean and needn't be a level. Weight in a distant band can pull a mark far out, and the centre too.", "The shares of the highest filled and the lowest empty state are means over any states that are degenerate with them. Those within 0.3 eV can differ, since a flatter band nearby can outweigh that state.", "The rest of the states lies in shells that aren't named, such as most elements' outer s, or in no orbital, as between the atoms.", "The remaining notes are on the crystal's structure and ground state.", "In a crystal of molecules, the gap in r²SCAN+rVV10 was typically 35 to 45% narrower than by G₀W₀ in our tests."], "structure": {"cell": {"a": 5.948, "b": 7.783, "c": 12.756, "alpha": 89.63, "beta": 76.48, "gamma": 77.54}, "sites": [["C", "2i", 0.0216, 0.3755, 0.3398], ["C", "2i", 0.0443, 0.1137, 0.1122], ["C", "2i", 0.0388, 0.2119, 0.3848], ["C", "2i", 0.0513, 0.1349, 0.7885], ["C", "2i", 0.1162, 0.9463, 0.1488], ["C", "2i", 0.156, 0.6616, 0.3142], ["C", "2i", 0.1725, 0.4829, 0.3553], ["C", "2i", 0.1973, 0.802, 0.8612], ["C", "2i", 0.2034, 0.1561, 0.4465], ["C", "2i", 0.2218, 0.2051, 0.0455], ["C", "2i", 0.2779, 0.6225, 0.9009], ["C", "2i", 0.2893, 0.0542, 0.7607], ["C", "2i", 0.3396, 0.4252, 0.4157], ["C", "2i", 0.3541, 0.2627, 0.4621], ["C", "2i", 0.3599, 0.8874, 0.7977], ["H", "2i", 0.0753, 0.8725, 0.6291], ["H", "2i", 0.1094, 0.5794, 0.7063], ["H", "2i", 0.1911, 0.2259, 0.9646], ["H", "2i", 0.1866, 0.5268, 0.8768], ["H", "2i", 0.2078, 0.3351, 0.0818], ["H", "2i", 0.215, 0.028, 0.4811], ["H", "2i", 0.2401, 0.6252, 0.9893], ["H", "2i", 0.3021, 0.8808, 0.1298], ["H", "2i", 0.4023, 0.1299, 0.0377], ["H", "2i", 0.4173, 0.1207, 0.7125], ["H", "2i", 0.4561, 0.5102, 0.4251], ["H", "2i", 0.468, 0.5731, 0.8696], ["H", "2i", 0.4829, 0.2194, 0.5099], ["H", "2i", 0.4537, 0.1769, 0.2238], ["O", "2i", 0.0107, 0.6932, 0.2449], ["O", "2i", 0.2552, 0.7696, 0.3394]], "relaxed_in": "r²SCAN+rVV10", "starting_structure": "a measured one from the Crystallography Open Database"}, "values": {"filled_shells": {"C 2p": {"electrons_per_atom": 2.8, "centre_eV": -4.5, "lower_mark_eV": -8.9, "upper_mark_eV": -0.9}, "H 1s": {"electrons_per_atom": 0.7, "centre_eV": -5.15, "lower_mark_eV": -9.3, "upper_mark_eV": -2.8}, "O 2p": {"electrons_per_atom": 4.4, "centre_eV": -4.09, "lower_mark_eV": -7.9, "upper_mark_eV": -1.3}}, "shares_within_0.3_eV_of_the_valence_band_top_percent": {"C 2p": 88, "H 1s": 7, "O 2p": 4, "the rest": 1}, "shares_within_0.3_eV_of_the_conduction_band_bottom_percent": {"C 2p": 77, "O 2p": 18, "H 1s": 1, "the rest": 4}, "shares_of_the_highest_filled_state_percent": {"C 2p": 88, "H 1s": 6, "O 2p": 5, "the rest": 1}, "shares_of_the_lowest_empty_state_percent": {"C 2p": 77, "O 2p": 17, "H 1s": 1, "the rest": 5}}, "ground_state": {"method": "r²SCAN+rVV10", "program": "our DFT code", "energy_above_hull_meV_per_atom": 158, "magnetic_order": "none"}, "notes_on_the_results": {"notes": ["The remaining notes are on the crystal's structure and ground state.", "Its volume ends 5% smaller than in the measured structure from which it began. The calculation leaves out thermal and zero-point expansion."]}, "run_times": {"this_property": ["Our DFT code, r²SCAN+rVV10 single point with density of states (62 atoms, 60 k-points, 400-point k-mesh for the density of states): 3.2 min on 16 vCPUs (Intel Xeon)."]}}